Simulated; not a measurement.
{"formula": "SrPtAuIn2", "space_group": "P4/nmm", "property": "relaxed structure and formation energy", "method": {"name": "r²SCAN", "program": "our DFT code", "known_error": "On alloys and other crystals with few anions or none in our tests, it missed measured formation enthalpies by 0.05 eV per atom and volumes by 1.5% on average. Its competing phases and elements may have used any of our builds. Put on one zero, their energies agreed within 0.13 meV per atom in nine of ten, but about one magnetic run in fifty ended in another state."}, "notes": ["A learned potential took the relaxation's first steps, and DFT finished it. No distortion of lower symmetry was looked for, except any that an order of spins or orbitals brings, so the crystal may be unstable against one.", "The values with spin–orbit coupling rest on a further run, with no atom moved. All the others leave it out. In our tests on six compounds, our DFT code and VASP differed by 0.01 eV per atom on average in the coupling's effect on the formation energy.", "The hull is built from a list of measured and predicted phases of these elements, in the same method. Most of those were relaxed by a learned potential and then loosely by DFT, which in a few left the potential's cell as it was.", "In our tests the cohesive energies of 22 transition metals missed by 0.4 eV per atom on average, and a compound carries its elements' errors in proportion.", "The states at the Fermi level are averaged over about 0.1 eV.", "A label such as In1 counts that element's sites, in the structure's order.", "The formation energy is relative to fcc Sr (ferromagnetic in r²SCAN, unlike the real metal; the moments lower that metal by about 8 meV per Sr atom), fcc Pt, fcc Au and tetragonal In.", "Our list of phases has no other structure of this formula, so none was compared."], "values": {"formation_energy_eV_per_atom": -0.721, "energy_above_hull_meV_per_atom": 21, "cohesive_energy_eV_per_atom": 3.86, "band_gap_eV": 0.0, "states_at_fermi_level_per_eV_per_atom": 0.46, "unenhanced_sommerfeld_coefficient_mJ_per_K2_per_mol_of_atoms": 1.08, "density_g_per_cm3": 9.7, "volume_Å3_per_atom": 24.29, "magnetic_order": "none", "formation_energy_with_spin_orbit_eV_per_atom": -0.708, "band_gap_with_spin_orbit_eV": 0.0, "states_at_fermi_level_with_spin_orbit_per_eV_per_atom": 0.47, "dimensions_of_bonding": 3, "is_polar": false, "nearest_neighbours_Å": {"Pt–In": 2.62, "Au–In": 2.77, "Sr–Au": 3.53}, "neighbours": {"Sr": "4 Au at 3.53 Å, 8 In (4 at 3.59 and 4 at 3.62 Å) and 4 Pt at 3.66 Å", "Pt": "5 In (1 at 2.62 and 4 at 2.72 Å) and 4 Sr at 3.66 Å", "Au": "4 In at 2.77 Å, 4 Au at 3.38 Å and 4 Sr at 3.53 Å [distorted cuboctahedron]", "In1": "4 Pt at 2.72 Å, 4 In at 3.38 Å and 4 Sr at 3.62 Å", "In2": "1 Pt at 2.62 Å, 4 Au at 2.77 Å and 4 Sr at 3.59 Å"}, "lowest_mixture_of_other_formulas": [{"formula": "Sr4Pt9In13", "space_group": "P-6m2", "share_of_atoms": 0.52, "formation_energy_eV_per_atom": -0.768, "structure_is_by_analogy": true}, {"formula": "SrAu2In2", "space_group": "Pnma", "share_of_atoms": 0.25, "formation_energy_eV_per_atom": -0.641, "structure_is_from": "the Materials Project"}, {"formula": "SrAu2", "space_group": "Imma", "share_of_atoms": 0.15, "formation_energy_eV_per_atom": -0.793, "structure_is_from": "the Materials Project"}, {"formula": "SrPtIn2", "space_group": "Cmcm", "share_of_atoms": 0.08, "formation_energy_eV_per_atom": -0.8, "structure_is_from": "the Materials Project"}], "energy_above_that_mixture_meV_per_atom": 21}, "structure": {"origin_choice": 2, "cell": {"a": 4.781, "c": 10.627}, "sites": [["Sr", "2c", 0.25, 0.25, 0.2446], ["Pt", "2c", 0.25, 0.25, 0.6227], ["Au", "2a", 0.75, 0.25, 0], ["In", "2b", 0.75, 0.25, 0.5], ["In", "2c", 0.25, 0.25, 0.8691]], "relaxed_in": "r²SCAN", "before_relaxation": {"source": "a calculated one from the Open Quantum Materials Database", "space_group": "P4/nmm", "origin_choice": 2, "cell": {"a": 4.759, "c": 10.852}, "sites": [["Sr", "2c", 0.25, 0.25, 0.2483], ["Pt", "2c", 0.25, 0.25, 0.6255], ["Au", "2a", 0.75, 0.25, 0], ["In", "2b", 0.75, 0.25, 0.5], ["In", "2c", 0.25, 0.25, 0.8676]]}}, "notes_on_the_results": {"notes": ["No lower state came from starting with parallel spins."]}, "run_times": {"relaxation_and_ground_state": ["The learned potential PET-MAD, first guess at the structure, which DFT may not use (10 atoms): 12 s on 4 vCPUs (Intel Xeon).", "Our DFT code, r²SCAN single point, 5 runs (10 atoms): from 8 s (128 k-points, light settings) to 22 s (384 k-points) on 4 vCPUs (AMD EPYC), summing to 84 s.", "Our DFT code, r²SCAN relaxation (10 atoms, 192 k-points, 5 steps): 10 s on 16 vCPUs (AMD EPYC).", "Our DFT code, r²SCAN single point with band energies (10 atoms, 192 k-points, bands at 121 k-points): 15 s on 16 vCPUs (AMD EPYC).", "Our DFT code, r²SCAN single point with density of states (10 atoms, 72 k-points, 576-point k-mesh for the density of states): 20 s on 4 vCPUs (AMD EPYC).", "Our DFT code, r²SCAN+SOC single point with density of states (10 atoms, 72 k-points, 576-point k-mesh for the density of states): 25 s on 16 vCPUs (AMD EPYC).", "Together these used 21 vCPU-minutes."]}}